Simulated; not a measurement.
{"formula": "Ta3Nb6Mo", "space_group": "P2_1/m", "property": "plasma frequency and Fermi velocity", "method": {"name": "r²SCAN", "program": "The DFT code and BoltzTraP2 26.3.1", "known_error": "In our tests on 28 metals, its plasma frequencies missed the measured ones by 13% in the median and were mostly too high, most of all in the magnets Fe and FeSn, at 1.7 and 2.6 times the measured."}, "caution": "Some of these results are doubtful; see the notes after them.", "values": {"plasma_frequency_eV": null, "rms_fermi_velocity_1e5_m_per_s": null, "resistivity_times_mean_free_path_1e-16_ohm_m2": null}, "structure": {"cell": {"a": 8.051, "b": 4.638, "c": 9.862, "beta": 105.37}, "sites": [["Ta", "2e", 0.0472, 0.25, 0.3992], ["Ta", "2e", 0.2481, 0.25, 0.005], ["Ta", "2e", 0.855, 0.25, 0.8007], ["Nb", "2e", 0.1573, 0.25, 0.6972], ["Nb", "2e", 0.3558, 0.25, 0.308], ["Nb", "2e", 0.5477, 0.25, 0.8927], ["Nb", "2e", 0.6495, 0.25, 0.195], ["Nb", "2e", 0.7417, 0.25, 0.4994], ["Nb", "2e", 0.9477, 0.25, 0.1011], ["Mo", "2e", 0.4503, 0.25, 0.5998]], "relaxed_in": "r²SCAN", "starting_structure": "a calculated one from the Alexandria database"}, "ground_state": {"method": "r²SCAN", "program": "dft", "energy_above_hull_meV_per_atom": 22, "magnetic_order": "none"}, "notes_on_the_results": {"notes": ["The sums over the Fermi surface are at 300 K, without spin–orbit coupling. The plasma frequency is Drude's, unscreened. All electrons are taken to have one mean free path λ, which isn't calculated. Correlations that make electrons heavier are left out. The figures below failed a check, so they are only a guide, and aren't given as values.", "The plasma frequency is 5.33 eV at 12° from c, 5.19 at 12° from the normal to the bc plane and 5.01 along b, with a root mean square of 5.18. The root-mean-square velocity is 3.94 × 10⁵ m/s. On their own k-mesh, these sums have 1.17 states per eV and atom at the Fermi level.", "The resistivity times λ is 7.65 × 10⁻¹⁶ Ω m² at 17° from [10−1], 8.32 along b and 8.42 at 5° from [101], with a harmonic mean of 8.12.", "These figures aren't quite converged: between the two densest k-meshes that were used, the lowest, the middle and the highest plasma frequency differ by 0.31, 0.22 and 0.22 eV, and their root mean square by 5%.", "These figures fail our check of the slopes at some points, where the interpolated ones are about 9% too shallow."]}, "run_times": {"this_property": ["r²SCAN single point with band energies, 29 runs (20 atoms, 120 k-points): from 27 s (bands at 63 k-points) to 3.2 min (bands at 670 k-points) on 16 vCPUs, summing to 47 min.", "BoltzTraP2, band interpolation and Boltzmann transport, 4 runs (20 atoms): from 4 s (21 bands, 63 irreducible k-points) to 16 s (21 bands, 1,199 irreducible k-points) on 4 vCPUs (AMD EPYC), summing to 35 s.", "BoltzTraP2, band interpolation and Boltzmann transport, 2 runs (20 atoms, 22 bands): 42 s (3,321 irreducible k-points) and 6.0 min (9,389 irreducible k-points) on 32 vCPUs (AMD EPYC).", "Together these used 16 vCPU-hours."]}}